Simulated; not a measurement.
{"formula": "Sr(OH)Br", "space_group": "C2/m", "property": "lattice thermal conductivity", "of": {"temperature_K": 600}, "method": {"name": "the phonons' Boltzmann equation with three-phonon, four-phonon and isotope scattering, and wave-like tunnelling between branches, on forces from r²SCAN", "program": "The DFT code, phono3py 4.13 and FourPhonon 1.3, with our own scripts for the force constants", "known_error": "In our tests near 300 K, some in PBEsol, crystals that were too anharmonic for this method or had imaginary modes came out at 0.3 to 4 times the measured value."}, "notes": ["The crystal is taken as perfectly ordered, and any mixing of its elements on one kind of site, as in a solid solution, would usually lower the conductivity, and greatly if their masses differ widely.", "Wavevectors q are in the reciprocal axes of the conventional cell.", "The remaining notes are on the crystal's structure and ground state.", "The gap in r²SCAN is typically 20 to 30% too narrow, by our tests."], "caution": "Some of these results are doubtful; see the notes after them.", "values": {"conductivity_W_per_m_K": null}, "structure": {"cell": {"a": 11.072, "b": 4.3, "c": 7.292, "beta": 106.85}, "sites": [["Sr", "4i", 0.1999, 0, 0.2733], ["O", "4i", 0.3503, 0, 0.5986], ["H", "4i", 0.4402, 0, 0.618], ["Br", "4i", 0.1072, 0, 0.8191]], "relaxed_in": "r²SCAN", "starting_structure": "a calculated one from the Materials Project"}, "ground_state": {"method": "r²SCAN", "program": "dft", "energy_above_hull_meV_per_atom": 0, "magnetic_order": "none"}, "notes_on_the_results": {"notes": ["The conductivity isn't settled, since in displacements as large as thermal motion's at 600 K the cubic forces are 37.4% of the harmonic ones, and we trust force constants of the lattice at rest only up to 30%. The fitted force constants give no imaginary phonon.", "The calculation gives its phonons a mean width of 30.9% of their frequencies, counting none as over 100%, which is too wide for the method, whose limit is 8%. That width may be the method's error, since the crystal has stiff bonds, with phonons up to 3791 cm⁻¹, and where such bonds swing, as in a molecular ion, this method can overstate four-phonon scattering. Without four-phonon scattering, whose calculated rates are unsure once they are so high, the mean width would be 4.3%. The solution itself came to 0.85 W/(m K), as a mean over directions. That and the figures below may be far off, and count as no values. In our tests, crystals that were too anharmonic mostly came out at 0.4 to 0.9 times their measured conductivities, but CuI at 4 times. The force constants were fitted to the forces in 178 randomly displaced supercells, with Born charges found by perturbation theory with r²SCAN.", "By direction, the solution came to 1.44 W/(m K) along a, 0.64 along b and 0.46 along c, and its principal values are 0.44, 0.64 and 1.46. The lowest lies 8° from c.", "The heat capacity is 1.76 MJ/(m³ K). In displacements as large as classical thermal motion's, the cubic forces are 37% of the harmonic ones. The strongest bonds set that figure, which says little of a loosely held atom. Over all the modes, most of which carry little heat, the phonons' widths are on average 30.9% of their frequencies, and would be 4.3% without four-phonon scattering. Four-phonon collisions make 59% of the scattering of those that carry the heat.", "Half of the heat is carried by phonons below 43 cm⁻¹, and nine tenths below 283, in a spectrum that reaches 3791 and whose widest gap runs from 643 to 3786. Half is carried by free paths of over 1.7 nm, in modes that hold 2.0% of the heat capacity. Half is carried by phonons that are faster than 1.8 km/s, and half by those that live longer than 0.95 ps. These medians follow whichever modes still carry the heat, so more scattering can raise them. Those figures are of the mean over directions. In the worst one, half of the heat is carried by modes that hold 0.31% of the heat capacity, and the carriers' velocities have a median component that way of 1.4 km/s, and their lifetimes a median of 2.3 ps. In the best, those are 0.46%, 1.3 km/s and 1.8 ps.", "By frequency, in steps of 50 cm⁻¹ from zero, the shares of the heat are 55, 17, 11, 2, 0, 9 and 6%. By branch, counted from the lowest at each wavevector, the first 6 carry 14, 24, 21, 3, 4 and 2%, and the other 18 together 31%.", "These are the 8 modes with the largest shares of the heat on this mesh of 1,350 wavevectors, each with its number of equivalent wavevectors, its frequency, speed and lifetime, and their joint share: branch 3 at q = (0, 0, 1/9), ×2, 18 cm⁻¹, 3.4 km/s, 17 ps, 3.9%; branch 2 at q = (0, 0, 1/9), ×2, 10 cm⁻¹, 1.9 km/s, 39 ps, 2.8%; branch 3 at q = (1/5, 0, 0), ×2, 22 cm⁻¹, 3.6 km/s, 7.7 ps, 2.4%; branch 1 at q = (0, 1/15, 0), ×2, 8 cm⁻¹, 1.6 km/s, 37 ps, 2.0%; branch 3 at q = (0, 1/15, 1/9), ×4, 25 cm⁻¹, 3.4 km/s, 4.5 ps, 1.9%; branch 3 at q = (1/5, 0, −1/9), ×2, 22 cm⁻¹, 3.1 km/s, 7.3 ps, 1.6%; branch 3 at q = (0, 1/15, 0), ×2, 20 cm⁻¹, 3.9 km/s, 3.8 ps, 1.1%; branch 2 at q = (1/5, 0, 0), ×2, 10 cm⁻¹, 1.6 km/s, 16 ps, 1.1%. The modes nearest Γ also stand for the longer waves that the mesh misses, so their shares, and those of the lowest frequencies, depend on the mesh. The four-phonon rates are sampled at random, so the lifetime and share of a mode that is scattered mostly that way can be far off.", "It would be 89% higher without four-phonon scattering, the same with one isotope of each element, and the same by relaxation times, which treat every collision as resisting the flow. Tunnelling between modes gives 64% of it, or 0.54 W/(m K), which is left out of the shares of the heat above. Our own correction for the longest sound waves, which phono3py's mesh samples poorly, gives 4% of the conductivity. In grains of 100 nm, whose walls scatter every phonon, it is 0.82 W/(m K), or 96% as much. That includes 0.54 W/(m K) of tunnelling, which was calculated again with the walls' scattering added to the modes' widths. Of the heat in those grains, tunnelling aside, half is carried below 48 cm⁻¹ and nine tenths below 285, and the lowest three branches carry 56%. With tunnelling, the conductivity within such a grain is 1.42 W/(m K) along a, 0.62 along b and 0.42 along c. Tunnelling isn't calculated again for the mean values without four-phonon scattering and with one isotope of each element, but is held at 0.54 W/(m K).", "By the fitted force constants, the lowest optical mode at Γ is 58 cm⁻¹, moving the atoms mostly along a, with 62% of its kinetic energy on Sr and 32% on Br; and the lowest mode of the waves that double the cell, at q = (0, 0, 1/2), is 24 cm⁻¹, moving the atoms mostly along b, with 52% of its kinetic energy on Sr and 38% on Br. Under 40 cm⁻¹ the fit can be off by tens of cm⁻¹, and can hide a weak instability. A mode can be low because its atoms are heavy, so these shares needn't show which atom is held most loosely.", "At 600 K its phonons are strongly damped. Heat then also shifts their frequencies, which is left out, and can change the value by a third or more. The widths and the four-phonon share may be too high, and the conductivity too low, since the crystal has stiff bonds, with phonons up to 3791 cm⁻¹, and where such bonds swing, as in a molecular ion, this method can overstate four-phonon scattering. Hydrogen's zero-point motion is large, and its effect on the force constants is left out. In our test, r²SCAN gave LiH 1.5 times its measured conductivity, and NaH 3 times a pressed pellet's.", "A separate calculation of its harmonic spectrum, by frozen waves, found no imaginary mode at its own wavevectors."]}, "run_times": {"this_property": ["Drawing of randomly displaced supercells: 1 s on 4 vCPUs (AMD EPYC).", "r²SCAN single point, 180 runs: from 6 s (24 atoms, 2×2×2 k-mesh) to 22 s (40 atoms, 2×2×2 k-mesh) on 4 vCPUs (AMD EPYC), summing to 38 min.", "r²SCAN single point, 2 runs (40 atoms, 12 k-points): 11 to 13 s each on 16 vCPUs (AMD EPYC).", "r²SCAN DFPT permittivity and Born charges with their ground state (8 atoms, 72 k-points, further k-points of its own for the field's response): 8 s on 16 vCPUs (AMD EPYC).", "phono3py and FourPhonon, phonon Boltzmann transport with three-phonon scattering and randomly sampled four-phonon processes, after a fit of force constants to given forces (8 atoms, 1,350 three-phonon q-points): 6.1 min on 16 vCPUs (AMD EPYC).", "Together these used 4.3 vCPU-hours."]}}